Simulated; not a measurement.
{"title": "On LiF(100), HBr hands one Br to one Li atom, and leaves with one of the surface's halogen atoms", "sort": "barrier of a ligand exchange", "process": "A model of a step in thermal atomic layer etching. Materials and reagents are varied systematically, so this pair needn't be a known or workable etch.", "equation": "F* + HBr → Br* + HF", "notation": "A star marks what is bound to the surface. Each gas is the one written molecule, though some would condense or form dimers, as those of Al and Ga do strongly.", "surface": "LiF(100). The reacting atom is one of the top Li atoms, chosen for its low coordination. It starts with 5 F as neighbours, of which no F is terminal. Only paths that hand the ligand to that atom were searched.", "series": [{"series": "On fluorides and fluorinated surfaces, HBr hands one Br to a metal atom, and leaves with one of the surface's halogen atoms", "what_changes": "the surface", "here": "LiF(100)"}, {"series": "On LiF(100), a reagent hands one Br to one Li atom, and leaves with one of the surface's halogen atoms", "what_changes": "the reagent", "here": "HBr"}, {"series": "On LiF(100), HL hands one L to one Li atom, and leaves with one of the surface's halogen atoms", "what_changes": "the ligand L", "here": "Br"}], "method": {"slab": "The slab was cut from the crystal, at r²SCAN+rVV10's lattice, as a stoichiometric and nonpolar one whose ending the learned potential PET-MAD chose. Both its sides were relaxed in r²SCAN+rVV10 before its lowest atoms were held. For this record DFT relaxed all but the 60 held atoms of the slab's 150 (Li₇₅F₇₅), in a periodic cell of 11.58 by 11.58 Å at 118° (1.18 nm²) that is 22.5 Å high.", "dft": "Plane-wave PAW DFT, with a cutoff of 570 eV (around which the plane waves fade out), the Γ point alone, Gaussian smearing of 0.02 eV and a dipole correction. Each gas is one molecule in a box, at the same cutoff. Structures were converged on r²SCAN+rVV10's own forces, to 0.03 eV/Å unless a doubt says otherwise, by our optimiser, in which a learned potential only chooses the next point. Each energy is then a single point with a search for lower electronic states, magnetic ones included. The values in HSE06-D3(BJ), rev-vdW-DF2, RPBE and ωB97M-V are such single points on r²SCAN+rVV10's structures, and not those methods' own minima or saddles. RPBE has no dispersion term, so can put a state that dispersion binds, as it does a large adsorbed molecule, far too high.", "search": "Paths were searched with the potential PET-MAD (PET-MAD-S 1.6, learned from r²SCAN without spin), with D3(BJ) added. From 16 choices of reacting atoms it relaxed 226 poses with the bonds half made, tried to climb from 20 of them to saddles, and drove the bonds from 20 other starts, and found 22 paths, repeats included. The choices were of these sorts: H goes to a bridging F of the same Li atom; H goes to a bridging F that isn't bonded to that Li atom. 2 of the lowest paths were then tried in the DFT run that was kept. The record gives one that runs downhill from the gas if there is one, and otherwise the lowest, preferring those without side reactions. Each saddle has a negative curvature in DFT, and was followed down on both sides. A lower path, or another reaction altogether, may exist. Any barrier between the gas and the path's start wasn't searched for in DFT. Where a path's products lie above its saddle, it was ranked mostly by their energy in the potential. The potential also searched for deeper bound states, from about 30 starts in which the ligand had already passed. By the potential, none was deep enough for its rise to the products to exceed the path's largest.", "zero_point_terms": "They are harmonic, from the vibrations of 12 atoms at and around the reacting bonds, with all the others held.", "warnings": "The optimiser's points go through the program's interface for dynamics, which can warn of a trajectory's energy whenever the search jumps to an unrelated structure. A real change of electronic state at a given structure shows against its single point, and is then listed as a doubt."}, "known_errors": ["This sort missed our check against the temperatures at which chlorosilanes begin to exchange Cl for F on fluoride powders, which tests only an order. Over 14 cases, the path's highest point over the free reagent in r²SCAN+rVV10 put 16 of 22 like pairs (73%) in the measured order, where the mark was 75% and chance gives 50%. No other reagent or sort of surface was tested. Si(CH₃)₄, which doesn't react, lay above SiCl₄ on 5 of the 5 fluorides that have both values, where the mark was 5 of 6. No single step's measured barrier was found.", "A search with twice the effort and another seed led DFT to a highest saddle or a product over 0.1 eV lower in 8 of 28 repeated cases (by up to 1.19 eV), and to another sort of outcome in 3. On bare oxides alone, it found a lower one in 4 of 7. A finer k-mesh changed 14 cases' energies by 0.003 eV on average (0.4% of their mean size), and by at most 0.01.", "Molecules and crystals passed our check of the changes between like cases, against measured or tabulated enthalpies, which include the vibrations that these energies lack. r²SCAN+rVV10's mean errors, with their shares of the enthalpies' mean size, were 0.17 eV (5%) for 19 sublimations of halides, 0.10 eV (9%) for 13 gaseous dimers and adducts, 0.31 eV (33%) for 9 gas reactions that each exchange two to four F for Cl (half of it from InF₃ alone) and 0.33 eV (35%) for 4 reactions that form gaseous acetylacetonates. In the first two groups its values mostly lie above the enthalpies. On r²SCAN+rVV10's structures the four shares were 4, 8, 50 and 52% in HSE06-D3(BJ); 11, 10, 39 and 46% in rev-vdW-DF2; 43, 42, 41 and 53% in RPBE; 4, 5, 35 and 24% in ωB97M-V.", "Energies are electronic ones, extrapolated to no smearing, with no zero-point, thermal or entropy terms and no spin–orbit coupling. They hold for this slab and coverage, and the slab's size wasn't varied for this case."], "doubts": ["Some of these results are doubtful; see the notes after them."], "reacting_bonds": {"site_and_mechanism": "H goes to a bridging F of the same Li atom", "bonds_to_form": ["Br152–Li52", "H151–F122"], "bonds_to_break": ["H151–Br152"], "bonds_free_to_break_or_stay": ["F122–Li52"]}, "outcome": "One saddle was found on the path.", "values": [{"quantity": "barrier", "definition": "The energy of the saddle less that of intermediate 1.", "eV": {"r²SCAN+rVV10": 0.78, "HSE06-D3(BJ)": 0.68, "rev-vdW-DF2": 0.76, "RPBE": 0.62, "ωB97M-V": 0.76}, "agreement": "The slab's 4 methods with dispersion span 0.10 eV, or 13% of r²SCAN+rVV10's value.", "zero_point_term_to_add_eV": {"r²SCAN+rVV10": 0.05}}, {"quantity": "saddle's energy from the gas", "definition": "The energy of the saddle less that of the reactants apart. It's negative where the saddle lies below the gas's level.", "eV": {"r²SCAN+rVV10": 0.46, "HSE06-D3(BJ)": 0.29, "rev-vdW-DF2": 0.5, "RPBE": 0.62, "ωB97M-V": 0.55}, "agreement": "The slab's 4 methods with dispersion agree on the sign, and span 0.26 eV, or 57% of r²SCAN+rVV10's value. RPBE, without dispersion, has the same sign as r²SCAN+rVV10.", "zero_point_term_to_add_eV": {"r²SCAN+rVV10": 0.09}}, {"quantity": "reverse barrier", "definition": "The energy of the saddle less that of the path's end.", "eV": {"r²SCAN+rVV10": 0.54, "HSE06-D3(BJ)": 0.6, "rev-vdW-DF2": 0.44, "RPBE": 0.34, "ωB97M-V": 0.61}, "agreement": "The slab's 4 methods with dispersion span 0.17 eV, or 31% of r²SCAN+rVV10's value.", "zero_point_term_to_add_eV": {"r²SCAN+rVV10": -0.02}}, {"quantity": "adsorption energy", "definition": "The energy of intermediate 1 less that of the reactants apart. It's negative where the gas binds, before it reacts. Only places near the reacting sites were searched.", "eV": {"r²SCAN+rVV10": -0.32, "HSE06-D3(BJ)": -0.39, "rev-vdW-DF2": -0.26, "RPBE": 0.0, "ωB97M-V": -0.21}, "agreement": "The slab's 4 methods with dispersion agree on the sign, and span 0.18 eV, or 56% of r²SCAN+rVV10's value.", "zero_point_term_to_add_eV": {"r²SCAN+rVV10": 0.04}}, {"quantity": "reaction energy", "definition": "The energy of the products apart less that of the reactants apart. It's negative where the step releases energy. The surface after was relaxed from this path's end, and may not be in its lowest form.", "eV": {"r²SCAN+rVV10": 0.33, "HSE06-D3(BJ)": 0.06, "rev-vdW-DF2": 0.41, "RPBE": 0.48, "ωB97M-V": 0.28}, "agreement": "The slab's 4 methods with dispersion agree on the sign, and span 0.35 eV, or 106% of r²SCAN+rVV10's value. RPBE, without dispersion, has the same sign as r²SCAN+rVV10.", "zero_point_term_to_add_eV": {"r²SCAN+rVV10": 0.05}}, {"quantity": "reaction energy before anything leaves", "definition": "The energy of the path's end less that of the reactants apart.", "eV": {"r²SCAN+rVV10": -0.08, "HSE06-D3(BJ)": -0.3, "rev-vdW-DF2": 0.06, "RPBE": 0.28, "ωB97M-V": -0.07}, "agreement": "The slab's 4 methods with dispersion disagree on the sign, and span 0.36 eV. RPBE, without dispersion, has the opposite sign to r²SCAN+rVV10.", "zero_point_term_to_add_eV": {"r²SCAN+rVV10": 0.11}}, {"quantity": "desorption energy of what leaves", "definition": "The energy of the products apart less that of the path's end. It includes the surface's relaxation afterwards, and no barrier to it was searched for.", "eV": {"r²SCAN+rVV10": 0.41, "HSE06-D3(BJ)": 0.37, "rev-vdW-DF2": 0.36, "RPBE": 0.21, "ωB97M-V": 0.34}, "agreement": "The slab's 4 methods with dispersion agree on the sign, and span 0.07 eV, or 17% of r²SCAN+rVV10's value. RPBE, without dispersion, has the same sign as r²SCAN+rVV10.", "zero_point_term_to_add_eV": {"r²SCAN+rVV10": -0.06}}], "rate_constants": {"about": "log₁₀ of rates in s⁻¹ over one saddle at one site, by harmonic transition-state theory. Each takes its method's energies, and r²SCAN+rVV10's quantum vibrations of the atoms that the zero-point terms cover, with those under 50 cm⁻¹ raised to that. The spread is that of the methods with dispersion. It isn't the whole error, since tunnelling, other paths, anharmonic motion and the other atoms' entropy are left out. None is given where a barrier is too low for the theory, or from a molecule that the method binds by under 3kT. They haven't been checked against measurements, and aren't rates of growth or etching.", "tables": [{"of": "From the gas over the saddle. It's for a free site and an ideal gas at 1 Torr, and holds while adsorbed molecules mostly desorb again. None is given where they would mostly fill the site.", "rates": [{"celsius": 150, "log10_per_second": {"r²SCAN+rVV10": -3.7, "HSE06-D3(BJ)": -1.7, "rev-vdW-DF2": -4.2, "RPBE": -5.5, "ωB97M-V": -4.7}, "spread_in_decades": 3.0}, {"celsius": 250, "log10_per_second": {"r²SCAN+rVV10": -2.4, "HSE06-D3(BJ)": -0.8, "rev-vdW-DF2": -2.8, "RPBE": -3.9, "ωB97M-V": -3.2}, "spread_in_decades": 2.4}, {"celsius": 350, "log10_per_second": {"r²SCAN+rVV10": -1.6, "HSE06-D3(BJ)": -0.2, "rev-vdW-DF2": -1.9, "RPBE": -2.8, "ωB97M-V": -2.2}, "spread_in_decades": 2.0}]}, {"of": "From intermediate 1 over the saddle. The molecule can desorb instead, so this doesn't rank gases by how readily they react.", "rates": [{"celsius": 150, "log10_per_second": {"r²SCAN+rVV10": 2.8, "HSE06-D3(BJ)": 4.0, "rev-vdW-DF2": 3.1, "RPBE": null, "ωB97M-V": 3.1}, "spread_in_decades": 1.2}, {"celsius": 250, "log10_per_second": {"r²SCAN+rVV10": 4.7, "HSE06-D3(BJ)": 5.7, "rev-vdW-DF2": 4.9, "RPBE": null, "ωB97M-V": 4.9}, "spread_in_decades": 1.0}, {"celsius": 350, "log10_per_second": {"r²SCAN+rVV10": 6.0, "HSE06-D3(BJ)": 6.8, "rev-vdW-DF2": 6.2, "RPBE": null, "ωB97M-V": 6.2}, "spread_in_decades": 0.8}]}, {"of": "Backwards from the path's end over the saddle. The molecule can desorb instead, so this doesn't rank gases by how readily they react.", "rates": [{"celsius": 150, "log10_per_second": {"r²SCAN+rVV10": 5.8, "HSE06-D3(BJ)": 5.2, "rev-vdW-DF2": 7.0, "RPBE": 8.2, "ωB97M-V": 5.0}, "spread_in_decades": 2.0}, {"celsius": 250, "log10_per_second": {"r²SCAN+rVV10": 7.0, "HSE06-D3(BJ)": 6.4, "rev-vdW-DF2": 7.9, "RPBE": 8.9, "ωB97M-V": 6.3}, "spread_in_decades": 1.6}, {"celsius": 350, "log10_per_second": {"r²SCAN+rVV10": 7.7, "HSE06-D3(BJ)": 7.3, "rev-vdW-DF2": 8.5, "RPBE": null, "ωB97M-V": 7.2}, "spread_in_decades": 1.3}]}]}, "notes": ["Where two minima follow each other on the path, the saddle between them wasn't located. They can differ in conformation or in bonding.", "The first search's path had its top at +0.46 eV from the reactants apart in r²SCAN+rVV10, and a saddle at which none of the step's bonds was clearly changing. So the search was repeated from another seed. That gave a path whose saddles and end reach +0.29 eV, and whose reaction energy is +0.33 eV. It may have had no saddle, or a higher start. It was less sound or not clearly better, so this record gives the first. The first's reaction energy is +0.33 eV."], "states": {"about": "All of these are r²SCAN+rVV10's, unless a key names another method. An atom's number is its place in the cell, and a bonded neighbour is any atom within about 1.3 times the sum of the covalent radii, which at a saddle can be a mere contact. Energies count from the surface before the step, with any arriving gas far away. An imaginary wavenumber is from DFT's curvature along a direction that the optimiser's model gave, so its size is a lower limit. Stiff vibrations are the harmonic ones above 1300 cm⁻¹, of the atoms around the reacting bonds alone. A slab's gap and edges are those of the whole thin slab at its k-points, surface states and underside included, so they aren't the material's own. Where a molecule has no bound empty level, its LUMO is a state of its box. The dipole is the whole cell's, and is positive where its positive end is on top.", "in_order": [{"state": "the surface before the step", "is": "a minimum", "lengths_Å": {"F122–Li52": 1.99}, "bonded_neighbours_Å": {"Li52": "F110 1.95, F129 1.99, F124 1.99, F122 1.99, F123 1.99", "F122": "Li75 1.98, Li58 1.99, Li52 1.99, Li74 1.99, Li50 2.00"}, "bader_charges_e": {"Li52": 0.92, "F122": -0.91}, "gap_eV": {"r²SCAN+rVV10": 7.77, "HSE06-D3(BJ)": 8.75}, "band_edges_from_the_vacuum_eV": {"r²SCAN+rVV10": {"highest_filled": -8.18, "lowest_empty": -0.41}, "HSE06-D3(BJ)": {"highest_filled": -9.27, "lowest_empty": -0.53}}, "dipole_e_Å": -0.02}, {"state": "the arriving gas", "is": "a molecule of HBr", "lengths_Å": {"H151–Br152": 1.42}, "stiff_vibrations_per_cm": [2637], "bonded_neighbours_Å": {"H151": "Br152 1.42", "Br152": "H151 1.42"}, "bader_charges_e": {"H151": 0.13, "Br152": -0.13}, "homo_lumo_gap_eV": {"r²SCAN+rVV10": 6.8, "HSE06-D3(BJ)": 7.32}}, {"state": "the path's start", "is": "a minimum", "energy_eV": -0.32, "lengths_Å": {"Br152–Li52": 3.77, "H151–F122": 1.58, "H151–Br152": 1.47, "F122–Li52": 2.05}}, {"state": "intermediate 1", "is": "a minimum", "energy_eV": -0.32, "lengths_Å": {"Br152–Li52": 3.78, "H151–F122": 1.58, "H151–Br152": 1.47, "F122–Li52": 2.05}, "stiff_vibrations_per_cm": [2052], "bonded_neighbours_Å": {"Li52": "F123 1.94, F110 1.95, F129 1.98, F124 1.99, F122 2.05", "F122": "Li74 2.02, Li52 2.05, Li75 2.05, Li50 2.08, Li58 2.09", "H151": "Br152 1.47", "Br152": "H151 1.47"}, "bader_charges_e": {"Li52": 0.92, "F122": -0.87, "H151": 0.28, "Br152": -0.33}, "gap_eV": {"r²SCAN+rVV10": 6.45, "HSE06-D3(BJ)": 6.92}, "dipole_e_Å": -0.36}, {"state": "the saddle", "is": "a saddle", "energy_eV": 0.46, "lengths_Å": {"Br152–Li52": 2.73, "H151–F122": 1.0, "H151–Br152": 1.88, "F122–Li52": 3.42}, "angles_deg": {"H151–Br152–Li52": 78, "F122–Li52–Br152": 54, "Br152–H151–F122": 167, "Li52–F122–H151": 56}, "imaginary_wavenumber_per_cm": 79, "stiff_vibrations_per_cm": [2627], "bonded_neighbours_Å": {"Li52": "F123 1.84, F129 1.99, F124 2.04, F110 2.21, Br152 2.73", "F122": "H151 1.00, Li74 1.89", "H151": "F122 1.00, Br152 1.88", "Br152": "H151 1.88, Li58 2.60, Li52 2.73"}, "bader_charges_e": {"Li52": 0.91, "F122": -0.8, "H151": 0.66, "Br152": -0.77}, "gap_eV": {"r²SCAN+rVV10": 5.4, "HSE06-D3(BJ)": 5.83}, "dipole_e_Å": -0.69, "other_bonds_since_the_reactants": "Li58–Br152 formed, and Li50–F122, Li58–F122 and Li75–F122 parted"}, {"state": "intermediate 2", "is": "a minimum", "energy_eV": -0.09, "lengths_Å": {"Br152–Li52": 2.62, "H151–F122": 0.95, "H151–Br152": 2.13, "F122–Li52": 4.16}, "other_bonds_since_the_reactants": "Li58–Br152, Li74–Br152 and Li75–Br152 formed, and Li50–F122, Li58–F122 and Li75–F122 parted"}, {"state": "the path's end", "is": "a minimum", "energy_eV": -0.08, "lengths_Å": {"Br152–Li52": 2.61, "H151–F122": 0.94, "H151–Br152": 2.24, "F122–Li52": 4.85}, "stiff_vibrations_per_cm": [3620], "bonded_neighbours_Å": {"Li52": "F123 1.86, F110 2.01, F124 2.01, F129 2.02, Br152 2.61", "F122": "H151 0.94", "H151": "F122 0.94", "Br152": "Li75 2.60, Li58 2.61, Li52 2.61, Li74 2.63"}, "bader_charges_e": {"Li52": 0.91, "F122": -0.77, "H151": 0.71, "Br152": -0.83}, "gap_eV": {"r²SCAN+rVV10": 6.2, "HSE06-D3(BJ)": 6.65}, "dipole_e_Å": -0.53, "other_bonds_since_the_reactants": "Li58–Br152, Li74–Br152 and Li75–Br152 formed, and Li50–F122, Li58–F122, Li74–F122 and Li75–F122 parted"}, {"state": "the surface after the step", "is": "a minimum", "lengths_Å": {"Br152–Li52": 2.55}, "bonded_neighbours_Å": {"Li52": "F123 1.87, F110 2.02, F124 2.03, F129 2.03, Br152 2.55", "Br152": "Li58 2.55, Li74 2.55, Li52 2.55, Li75 2.55"}, "bader_charges_e": {"Li52": 0.91, "Br152": -0.87}, "gap_eV": {"r²SCAN+rVV10": 5.93, "HSE06-D3(BJ)": 6.38}, "band_edges_from_the_vacuum_eV": {"r²SCAN+rVV10": {"highest_filled": -6.95, "lowest_empty": -1.02}, "HSE06-D3(BJ)": {"highest_filled": -7.51, "lowest_empty": -1.13}}, "dipole_e_Å": -0.41, "other_bonds_since_the_reactants": "Li58–Br152, Li74–Br152 and Li75–Br152 formed"}, {"state": "the leaving gas", "is": "a molecule of HF", "lengths_Å": {"H151–F122": 0.92}, "stiff_vibrations_per_cm": [4093], "bonded_neighbours_Å": {"F122": "H151 0.92", "H151": "F122 0.92"}, "bader_charges_e": {"F122": -0.72, "H151": 0.72}, "homo_lumo_gap_eV": {"r²SCAN+rVV10": 9.74, "HSE06-D3(BJ)": 10.74}}]}, "structures": {"about": "Positions in Å of the reacting groups and the atoms that hold them, with the vacuum along +z. The minima and saddles are r²SCAN+rVV10's. The slab is periodic in its plane, so two bonded atoms may be printed a cell apart.", "the path's start": "Li50 6.81 7.50 11.97; Li52 5.76 5.74 13.93; Li58 5.06 8.55 13.93; Li74 8.57 6.44 13.93; Li75 7.87 9.25 13.93; F110 5.80 5.80 11.99; F122 6.82 7.49 14.02; F123 4.77 4.08 13.98; F124 7.49 4.78 13.98; F129 4.10 6.82 13.98; H151 6.81 7.52 15.60; Br152 6.80 7.55 17.07", "the saddle": "Li50 6.80 7.49 11.82; Li52 5.60 5.66 14.22; Li58 4.90 8.57 14.20; Li74 8.71 6.39 14.11; Li75 8.01 9.33 14.04; F110 5.81 5.83 12.02; F122 8.21 7.30 15.70; F123 4.73 4.05 14.00; F124 7.46 4.84 14.03; F129 4.00 6.79 13.84; H151 7.29 7.25 16.08; Br152 5.44 7.30 16.40", "the path's end": "Li50 6.82 7.49 11.85; Li52 5.72 5.65 14.04; Li58 4.97 8.61 14.03; Li74 8.68 6.38 14.03; Li75 7.92 9.34 14.01; F110 5.81 5.82 12.04; F122 9.74 6.85 16.47; F123 4.75 4.06 13.99; F124 7.51 4.73 13.96; F129 4.06 6.81 13.97; H151 8.86 7.18 16.36; Br152 6.82 7.51 15.50"}, "notes_on_the_results": {"doubts": ["The potential also found a route to the products apart with no saddle, whose top it puts at +0.1 eV, so the gas may be able to leave without crossing this one.", "At the saddle none of the step's own bonds is clearly forming or breaking: each is either well beyond a bond's length or little changed by the unstable mode, in which F122 moves most. So it's either a very loose saddle or that of another motion on the way, such as a group's turning. Values that rest on it are this path's, and a better path may lie lower.", "A second try's path, which wasn't taken, has its top 0.2 eV lower in r²SCAN+rVV10, so there may be an easier way."]}, "run_times": ["search for a molecule's low forms with the learned potential OrbMol-v2, 2 runs (2 atoms): 9 to 16 s each on 8 vCPUs (AMD EPYC).", "search for the step's paths with the learned potential PET-MAD and D3(BJ), 2 runs (152 atoms): 3,223 to 4,191 s each on 16 vCPUs (AMD EPYC).", "r²SCAN+rVV10 relaxation, with the learned potential PET-MAD choosing the steps, 7 runs (150 to 152 atoms): 31 to 159 s each on 16 vCPUs (AMD EPYC, Intel Xeon, Intel Xeon 6975P-C).", "r²SCAN+rVV10 single point, with a search for lower electronic states, 14 runs (150 to 152 atoms): 33 to 289 s each on 16 vCPUs (AMD EPYC, Intel Xeon, Intel Xeon 6975P-C).", "r²SCAN+rVV10 relaxation of a molecule in the DFT code, with the learned potential PET-MAD choosing the steps, 4 runs (2 atoms): 12 to 17 s each on 8 vCPUs (AMD EPYC, AMD EPYC 9755, Intel Xeon).", "r²SCAN+rVV10 single point of a molecule in the DFT code, with a search for lower electronic states, 6 runs (2 atoms): 13 to 36 s each on 8 vCPUs (AMD EPYC, AMD EPYC 9755, Intel Xeon).", "r²SCAN+rVV10 search for saddles and their ends in the DFT code, with the learned potential PET-MAD choosing the steps, 2 runs (152 atoms): 2,758 to 4,147 s each on 16 vCPUs (Intel Xeon).", "rev-vdW-DF2 single point of a molecule in the DFT code, with a search for lower electronic states, 4 runs (2 atoms): 14 to 19 s each on 8 vCPUs (AMD EPYC).", "RPBE single point of a molecule in the DFT code, with a search for lower electronic states, 4 runs (2 atoms): 8 to 9 s each on 8 vCPUs (AMD EPYC).", "HSE06-D3(BJ) single point of a molecule in the DFT code, with a search for lower electronic states, 4 runs (2 atoms): 13 to 21 s each on 8 vCPUs (AMD EPYC).", "ωB97M-V single point of a molecule in the DFT code, with a search for lower electronic states, 4 runs (2 atoms): 32 to 66 s each on 8 vCPUs (AMD EPYC).", "rev-vdW-DF2 single point, with a search for lower electronic states, 3 runs (150 atoms): 28 to 42 s each on 16 vCPUs (AMD EPYC, AMD EPYC 9755).", "RPBE single point, with a search for lower electronic states, 3 runs (150 atoms): 17 to 112 s each on 16 vCPUs (AMD EPYC, Intel Xeon).", "HSE06-D3(BJ) single point, with a search for lower electronic states (150 atoms): 15 s on one H100.", "ωB97M-V single point, with a search for lower electronic states (150 atoms): 17 s on one H100.", "rev-vdW-DF2 single points on 4 structures in the DFT code, with a search for lower electronic states (152 atoms): 127 s on 16 vCPUs (Intel Xeon).", "RPBE single points on 4 structures in the DFT code, with a search for lower electronic states (152 atoms): 451 s on 16 vCPUs (Intel Xeon).", "HSE06-D3(BJ) single points on 4 structures in the DFT code, with a search for lower electronic states (152 atoms): 47 s on one H100.", "ωB97M-V single points on 4 structures in the DFT code, with a search for lower electronic states (152 atoms): 98 s on one H100.", "r²SCAN+rVV10 force constants by finite differences in the DFT code, 8 runs (150 to 152 atoms): 250 to 1,556 s each on 16 vCPUs (AMD EPYC, Intel Xeon).", "r²SCAN+rVV10 force constants by finite differences in the DFT code, 2 runs (2 atoms): 31 to 41 s each on 8 vCPUs (AMD EPYC).", "rev-vdW-DF2 single points on 2 structures in the DFT code, with a search for lower electronic states (152 atoms): 59 s on 16 vCPUs (AMD EPYC).", "RPBE single points on 2 structures in the DFT code, with a search for lower electronic states (152 atoms): 51 s on 16 vCPUs (Intel Xeon).", "HSE06-D3(BJ) single points on 2 structures in the DFT code, with a search for lower electronic states (152 atoms): 36 s on one H100.", "ωB97M-V single points on 2 structures in the DFT code, with a search for lower electronic states (152 atoms): 40 s on one H100.", "search for bound states with the learned potential PET-MAD and D3(BJ) (152 atoms): 211 s on 16 vCPUs (AMD EPYC).", "HSE06-D3(BJ) single point, with a search for lower electronic states (150 atoms): 21 s on one H200.", "ωB97M-V single point, with a search for lower electronic states (150 atoms): 25 s on one H200.", "search for low forms with the learned potential PET-MAD and D3(BJ) (150 atoms): 1,631 s on 16 vCPUs (AMD EPYC).", "HSE06-D3(BJ) single point, with a search for lower electronic states (150 atoms): 216 s on 16 vCPUs (Intel Xeon).", "ωB97M-V single point, with a search for lower electronic states (150 atoms): 703 s on 16 vCPUs (Intel Xeon).", "r²SCAN+rVV10 relaxation of a molecule in the DFT code, with the learned potential OrbMol-v2 choosing the steps, 2 runs (2 atoms): 12 to 13 s each on 16 vCPUs (AMD EPYC)."]}